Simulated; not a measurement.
{"formula": "La2Ir7", "space_group": "R-3m", "property": "barrier to an atom's migration", "of": {"atom": "Ir", "mechanism": "vacancy", "path": "the easiest"}, "method": {"name": "a search for hops in the learned potential PET-MAD, which gave no path to be calculated in r²SCAN", "program": "UPET 0.3.1 and ASE 3.30", "known_error": "For vacancies in eight pure metals in our tests, plain r²SCAN missed measured barriers by 0.12 eV on average."}, "notes": ["Within one search, any second potential only recalculates the energies, with no atom moved, and its figures aren't given here.", "The values leave out spin–orbit coupling."], "values": {"barrier_eV": null}, "structure": {"cell": {"a": 5.37, "c": 39.526}, "sites": [["La", "6c", 0, 0, 0.3526], ["La", "6c", 0, 0, 0.4497], ["Ir", "3a", 0, 0, 0], ["Ir", "6c", 0, 0, 0.112], ["Ir", "6c", 0, 0, 0.2221], ["Ir", "9d", 0.5, 0, 0.5], ["Ir", "18h", 0.1654, 0.8346, 0.9418]], "relaxed_in": "r²SCAN", "starting_structure": "a calculated one from the Materials Project"}, "ground_state": {"method": "r²SCAN", "program": "dft", "energy_above_hull_meV_per_atom": 20, "magnetic_order": "none"}, "notes_on_the_results": {"notes": ["No barrier is given, since the perfect crystal is unstable in the learned potential PET-MAD: relaxed from small random shifts, its atoms end up to 0.3 Å from their sites, and its energy falls by 20 meV per atom, which is too far for the search to follow hops between those sites. That rests on structures that the potential relaxed and DFT didn't."]}, "run_times": {"this_property": ["The learned potential PET-MAD, relaxations and nudged elastic bands for a vacancy's hops, unfinished (71 atoms): 35 s on 16 vCPUs (AMD EPYC)."]}}